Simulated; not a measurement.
{"formula": "BaCl2·2H2O", "space_group": "P2_1/c", "property": "orbital make-up of the electronic states", "method": {"name": "r²SCAN, with Löwdin's projections of the states", "program": "our DFT code", "known_error": "In our tests on 61 crystals, our DFT code and VASP agreed within 0.05 eV on a centre and 1 point on a share nine times in ten, but another choice of orbitals often changes a share by 10 to 60% of itself, and typically moves a centre by 0.1 eV, or by 0.3 for an early metal's d and 0.7 for a metal's p."}, "notes": ["Our DFT code projects the states on free atoms' orbitals, made orthogonal by Löwdin's method, and our own script averages over energy, so counts and shares are approximate.", "A shell's centre is the mean energy of the middle 80% of its filled states, over all its element's atoms, and its marks are the means around their 10% and 90% points. Its count includes its share of the bonds, so a formally empty shell has one too.", "What a shell has below the lowest energy that is counted, as in the 2s bands of N, O and F, is left out, so its count can be short.", "Energies are from the valence-band top, and states are counted down to −12 eV, or −17 for Ba 5p. A shell may have gaps between its marks, so its centre is a mean and needn't be a level. Weight in a distant band can pull a mark far out, and the centre too.", "The shares of the highest filled and the lowest empty state are means over any states that are degenerate with them. Those within 0.3 eV can differ, since a flatter band nearby can outweigh that state.", "The empty d shell of Ba is projected on for the shares, and not for the counts.", "The d shell of Ba is wide enough to take in part of the neighbours' states, so its weight in the filled states can be too high.", "These states are calculated without spin–orbit coupling, which would split Ba 5p.", "The remaining notes are on the crystal's structure and ground state.", "The gap in r²SCAN is typically 20 to 30% too narrow, by our tests."], "caution": "Some of these results are doubtful; see the notes after them.", "structure": {"cell": {"a": 6.718, "b": 10.926, "c": 9.68, "beta": 132.79}, "sites": [["Ba", "4e", 0.104, 0.2144, 0.1472], ["O", "4e", 0.3059, 0.1486, 0.5103], ["O", "4e", 0.4409, 0.6411, 0.5616], ["H", "4e", 0.2394, 0.0656, 0.4923], ["H", "4e", 0.4366, 0.6252, 0.4599], ["H", "4e", 0.4823, 0.562, 0.6237], ["H", "4e", 0.5034, 0.1378, 0.6024], ["Cl", "4e", 0.0743, 0.5812, 0.7099], ["Cl", "4e", 0.3392, 0.6036, 0.2001]], "relaxed_in": "r²SCAN", "starting_structure": "a measured one from the Crystallography Open Database"}, "values": {"filled_shells": {"Ba 5p": {"electrons_per_atom": 6.0, "centre_eV": -10.09, "lower_mark_eV": -10.2, "upper_mark_eV": -9.7}, "O 2p": {"electrons_per_atom": 5.1, "centre_eV": -3.76, "lower_mark_eV": -7.1, "upper_mark_eV": -1.3}, "H 1s": {"electrons_per_atom": 0.4, "centre_eV": -6.49, "lower_mark_eV": -7.2, "upper_mark_eV": -3.2}, "Cl 3p": {"electrons_per_atom": 5.7, "centre_eV": -0.63, "lower_mark_eV": -1.4, "upper_mark_eV": -0.2}}, "shares_within_0.3_eV_of_the_valence_band_top_percent": {"Cl 3p": 92, "O 2p": 5, "Ba 5d": 1, "the rest": 1}, "shares_within_0.3_eV_of_the_conduction_band_bottom_percent": {"H 1s": 19, "O 2p": 2, "Cl 3p": 2, "Ba 5d": 1, "the rest": 76}, "shares_of_the_highest_filled_state_percent": {"Cl 3p": 93, "O 2p": 5, "Ba 5d": 1, "the rest": 1}, "shares_of_the_lowest_empty_state_percent": {"H 1s": 18, "O 2p": 2, "the rest": 79}}, "ground_state": {"method": "r²SCAN", "program": "our DFT code", "energy_above_hull_meV_per_atom": 0, "magnetic_order": "none"}, "notes_on_the_results": {"notes": ["The highest energy at which Ba 5p holds most of the states is −9.82 eV, and the next band begins 2.55 eV above that.", "The rest of the states lies in shells that aren't named, such as most elements' outer s, or in no orbital, as between the atoms. At the conduction-band bottom it is so large that the named shells are a poor description. Most metals' empty p shells aren't projected on, so their neighbours' counts and shares take in part of that weight."]}, "run_times": {"this_property": ["Our DFT code, r²SCAN single point with density of states, 2 runs (36 atoms, 48 k-points, 360-point k-mesh for the density of states): 55 to 62 s each on 16 vCPUs (AMD EPYC).", "Of these, the runs added for the analysis of the shells (methods run: r²SCAN) used 15 vCPU-minutes.", "Of these, the runs added for the analysis of the band edges (methods run: r²SCAN) used 17 vCPU-minutes.", "A calculation may also rest on runs that weren't added for it."]}}